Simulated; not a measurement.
{"film": "amorphous Al₃O₃N", "guest": "Be", "method": "Plane-wave PAW DFT in our DFT code, at Γ, in fixed periodic cells with one added atom of the guest. Many starts were proposed by a learned potential, and r²SCAN found every structure here, with a cutoff of 330 eV, coarse grids and a held total spin. Energies are single points at those structures, with a free spin and the program's search for lower electronic states, in r²SCAN, r²SCAN+rVV10 and PBEsol at 570 eV, and in HSE06 and DD-PBE0 at 510 eV. (The cutoffs are smooth, and the program's warnings quote their upper ends, 10% higher.) Another method may prefer another site, spin or path than r²SCAN's. DD-PBE0 is PBE0 with 1/ε∞ of exact exchange, here 0.31. A full shell with a wide gap was tested for a magnetic state only in r²SCAN. There is no spin–orbit coupling, and no thermal or zero-point term. A cell's highest filled and lowest empty Kohn–Sham levels are given where they lie at the guest, shifted for its images, which can put them outside the gap.", "cells": "The film is modelled by 6 periodic cells, with no surface, which were chosen from 12 for a low energy and a wide gap. First the learned potential PET-MAD-S 1.6 quenched them from the melt at a median rate of about 60 K/ps, with springs to keep hot anions from pairing. r²SCAN, in an earlier build of our DFT code, then aged each by keeping whichever of over 100 local disturbances lowered it, and r²SCAN+rVV10 relaxed it to zero stress. This record uses 2 of them.", "check_against_measurements": "We found no measured energy of solution or charge level to check these against. Ten ions' bonds in silica, two silicate glasses and As₂Se₃ were a mean of 3.7% from those in X-ray absorption, and mostly too long, which missed our mark of 3%. The measured ions have compensating charges nearby, which these lack, and six are in a glass of another composition.", "known_errors": "Cells scatter by a median 0.14 eV, and in 10 trials another seed's first search moved the stablest energy by a mean of 0.15 eV (each about 6% of a typical one), and at worst by 0.65 eV. In cells four times as large, 9 energies at charge +1 moved by a mean of 0.02 eV (about 1%), 16 at +2 by 0.10 eV (2%), and 10 at higher charges by 0.25 eV (5%), and at worst by 0.53 eV. About a tenth of charged sites have a potential that is centred away from the guest, and can be further off. VASP's r²SCAN, at the same structures, differed from 21 energies of solution by a mean of 0.04 eV (1.5%). A search twice as hard found a site over 0.1 eV lower for 16 of 81 charges, and ended that much higher for 3. Real films have rarer and deeper sites, and other defects, than a few small cells do, and their density may differ.", "film_alone": {"atoms_in_a_cell": {"Al": 48, "N": 16, "O": 48}, "density_g_per_cm3": 3.19, "r²SCAN_permittivity_at_Γ_as_a_median_of_three_cells": {"static": 8.93, "optical": 3.19}, "gap_at_Γ_eV": {"r²SCAN": 3.8, "r²SCAN+rVV10": 3.74, "PBEsol": 3.14, "HSE06": 4.7, "DD-PBE0": 5.99}}, "definitions": "An energy of solution is that of moving one atom from its own crystal (hcp Be, relaxed in each semilocal method on a dense mesh), or from the vacuum, to the lowest site found in a cell. Any electrons go to or from the middle of that method's gap. A real contact sets another Fermi level, and each eV higher adds the charge × 1 eV, so a negative energy needn't mean that the metal dissolves. A charge is the whole cell's, and needn't be the guest's oxidation state. Its images are corrected by Kumagai and Oba's scheme. Charges from 0 to +2 were tried. A learned potential relaxed over 100 starts in a cell, in its voids and its bonds, and at each charge r²SCAN relaxed the lowest few and some others. The guest replaces no atom, so a slow reaction with the film could end lower. A charge has values only if r²SCAN leaves no loose electron, hole or spin in the film in at least half of the cells, though the film's own bonds may take up or give a pair of electrons. A level under 0 or over the gap lies in a band. Two of the film's atoms count as bonded up to 0.33 Å over their covalent radii's sum, unless both are Si, Ge, B or P and they share two or more N, O or C neighbours. A bond is listed as broken or made only if their distance also changes by over 0.5 Å, and a metal's contacts with metals, Si or Ge aren't listed.", "stablest_charge_at_mid-gap": {"r²SCAN": "+2", "r²SCAN+rVV10": "+2", "PBEsol": "+2", "HSE06": "+2", "DD-PBE0": "+2"}, "its_mean_energy_of_solution_eV": {"from_its_crystal": {"r²SCAN": -1.54, "r²SCAN+rVV10": -1.65, "PBEsol": -1.72}, "from_the_free_atom": {"r²SCAN": -5.33, "r²SCAN+rVV10": -5.53, "PBEsol": -5.7, "HSE06": -5.75, "DD-PBE0": -5.94}}, "mean_charge_levels_over_the_valence_edge_eV": {"r²SCAN": {"+2/0": 3.26}, "r²SCAN+rVV10": {"+2/0": 3.24}, "PBEsol": {"+2/0": 2.85}, "HSE06": {"+2/0": 3.95}, "DD-PBE0": {"+2/0": 4.7}}, "methods_agree_on": {"the_stablest_charge": true, "the_sign_from_its_crystal": true, "the_sign_from_the_free_atom": true}, "by_charge": {"0": {"mean_from_its_crystal_eV": {"r²SCAN": 1.18, "r²SCAN+rVV10": 1.08, "PBEsol": 0.84}, "mean_from_the_free_atom_eV": {"r²SCAN": -2.62, "r²SCAN+rVV10": -2.8, "PBEsol": -3.15, "HSE06": -2.54, "DD-PBE0": -2.53}, "r²SCAN_lowest_sites": {"cell 1": {"from_its_crystal_eV": 1.58, "film's_bonds_changed": {"broken": {"Al–O": 4, "Al–N": 2}, "made": {"Al–O": 4, "Al–N": 1}}, "neighbours_Å": "O 1.60, O 1.69, N 1.71, Al 2.61", "cell's_moment_μB": 0, "highest_filled_level": {"over_the_film's_valence_edge_eV": 2.39, "share_on_the_guest": 0.24}, "atoms_within_3.6_Å_of_the_guest_xyz": "O -1.39 -0.59 -0.54; O 1.09 -0.15 -1.29; N 0.76 -1.19 0.97; Al 1.20 1.68 -1.04; Al -0.37 -1.08 -2.21; Al -1.72 -1.59 0.89; Al 2.43 -0.61 0.07; Al -0.87 2.40 0.55; O 2.25 1.16 0.84; Al 0.92 -2.79 0.02; Al -2.57 0.78 -1.37; O -1.29 0.52 -2.67; N -0.31 1.93 2.38; Al 1.40 1.25 2.44; O -1.49 -0.99 2.64; O -2.61 1.85 0.15; O 0.41 -2.75 -1.69; Al 0.81 -1.81 2.68; O 0.32 3.27 -0.59; O -0.97 -3.21 0.70; O 2.69 -2.34 -0.35"}, "cell 2": {"from_its_crystal_eV": 0.77, "film's_bonds_changed": {"broken": {"Al–O": 4}, "made": {"Al–O": 3}}, "neighbours_Å": "O 1.55, O 1.67, O 1.70, O 1.80", "guest's_Bader_charge_e": 1.76, "cell's_moment_μB": 0, "atoms_within_3.6_Å_of_the_guest_xyz": "O -1.06 -0.42 -1.05; O 1.09 -1.24 0.24; O 0.33 1.66 0.21; O -0.47 0.00 1.74; Al 0.17 -1.69 1.75; Al 0.73 1.53 2.10; Al -0.94 2.77 -0.48; Al -1.36 -2.08 -1.68; O 2.61 1.33 1.21; Al 1.67 2.69 -0.51; Al -1.91 0.87 2.44; Al 2.72 -1.83 -0.30; Al -2.53 0.35 -2.07; O -1.43 -2.30 2.14; O 2.85 1.59 -1.24; N -2.59 2.21 -0.98; O -0.93 2.29 2.56"}}}, "+2": {"mean_from_its_crystal_eV": {"r²SCAN": -1.54, "r²SCAN+rVV10": -1.65, "PBEsol": -1.72}, "mean_from_the_free_atom_eV": {"r²SCAN": -5.33, "r²SCAN+rVV10": -5.53, "PBEsol": -5.7, "HSE06": -5.75, "DD-PBE0": -5.94}, "r²SCAN_lowest_sites": {"cell 1": {"from_its_crystal_eV": -1.27, "charge_correction_in_that_eV": 0.74, "film's_bonds_changed": {"broken": {"Al–O": 4, "Al–N": 2}, "made": {"Al–N": 1, "Al–O": 3}}, "neighbours_Å": "O 1.52, O 1.54, N 1.57", "guest's_Bader_charge_e": 1.73, "cell's_moment_μB": 0, "atoms_within_3.6_Å_of_the_guest_xyz": "O -1.49 -0.02 -0.30; O 0.88 0.28 -1.24; N 0.81 -0.93 0.97; Al -0.43 -0.75 -2.32; Al 2.45 -0.34 0.14; Al -1.96 -1.21 0.92; O 2.07 1.50 0.70; Al 0.90 -2.49 -0.02; Al 1.36 2.03 -1.16; O 0.34 -2.40 -1.70; O -1.10 -2.78 0.70; O -1.36 0.85 -2.64; Al 1.31 1.56 2.38; O -1.59 -0.70 2.64; N -0.44 2.21 2.21; Al 0.72 -1.55 2.68; O -0.05 3.10 -0.70; Al -2.70 1.12 -1.39; Al -1.23 2.99 0.62; O 2.65 -2.04 -0.41; O -2.76 2.26 0.10"}, "cell 2": {"from_its_crystal_eV": -1.8, "charge_correction_in_that_eV": 0.69, "film's_bonds_changed": {"broken": {"Al–O": 3}, "made": {"Al–O": 2}}, "neighbours_Å": "O 1.55, O 1.66, O 1.70, O 1.87", "guest's_Bader_charge_e": 1.77, "cell's_moment_μB": 0, "atoms_within_3.6_Å_of_the_guest_xyz": "O -1.05 -0.43 -1.05; O 1.09 -1.22 0.29; O 0.32 1.65 0.24; O -0.47 0.02 1.81; Al 0.16 -1.68 1.78; Al 0.64 1.59 2.14; Al -0.90 2.76 -0.51; Al -1.36 -2.08 -1.70; Al 1.74 2.63 -0.44; O 2.65 1.49 1.11; Al -1.96 0.85 2.45; Al 2.71 -1.80 -0.29; Al -2.50 0.34 -2.11; O -1.44 -2.29 2.12; N -2.55 2.17 -1.00; O 2.88 1.56 -1.30"}}}}, "charges_with_no_value": {"+1": "In r²SCAN an electron lies in the film, away from the guest, in most or all of the cells."}, "doubts": ["Some of these results are doubtful; see the notes after them."], "notes_on_the_results": {"doubts": ["At charge 0 in cell 1, the film ends 0.59 eV lower in r²SCAN once the guest is taken out again, and that gain isn't counted.", "At charge 0 in cell 2, in r²SCAN, r²SCAN+rVV10, PBEsol, HSE06 and DD-PBE0, an electron lies in the film, away from the guest.", "At charge +2 in cell 1, the film ends 0.59 eV lower in r²SCAN once the guest is taken out again, and that gain isn't counted."]}, "run_times": ["the guest's starting places, by geometry alone, 2 runs: 7 to 8 s each on 4 vCPUs (AMD EPYC 9755).", "relaxations with a learned potential, and not DFT, 12 runs (113 atoms): 6 to 20 s each on one shared H100.", "relaxations at each charge, in r²SCAN at the searches' cutoff, in our DFT code, 2 runs (113 atoms): 42 to 46 s each on one H100.", "single points in r²SCAN, then r²SCAN+rVV10, then PBEsol, with the search for lower states, in our DFT code, 6 runs (112 to 113 atoms): 37 to 158 s each on 8 vCPUs (AMD EPYC, AMD EPYC 9755).", "single points in HSE06, then DD-PBE0, with the search for lower states, in our DFT code, 2 runs (112 atoms): 12 to 13 s each on one H200.", "relaxations of the film with the guest taken out, in r²SCAN at the searches' cutoff, in our DFT code, 2 runs (112 atoms): 180 to 181 s each on 4 vCPUs (AMD EPYC 9755).", "single points in r²SCAN, with the search for lower states, in our DFT code, 2 runs (112 atoms): 65 to 107 s each on 8 vCPUs (AMD EPYC 9755).", "single points in HSE06, then DD-PBE0, with the search for lower states, in our DFT code, 4 runs (113 atoms): 13 to 36 s each on one H100.", "relaxations at each charge, in r²SCAN at the searches' cutoff, in our DFT code (113 atoms): 77 s on 4 vCPUs (AMD EPYC 9755).", "the free atom in r²SCAN, in our DFT code (1 atoms): 161 s on 8 vCPUs (AMD EPYC).", "the free atom in r²SCAN+rVV10, in our DFT code (1 atoms): 165 s on 8 vCPUs (AMD EPYC).", "the free atom in PBEsol, in our DFT code (1 atoms): 28 s on 8 vCPUs (AMD EPYC).", "the free atom in HSE06, in our DFT code (1 atoms): 61 s on 8 vCPUs (AMD EPYC).", "the free atom in DD-PBE0, in our DFT code (1 atoms): 39 s on 8 vCPUs (AMD EPYC 9755).", "the guest's own crystal, relaxed in r²SCAN, in our DFT code (2 atoms): 19 s on 8 vCPUs (AMD EPYC).", "the guest's own crystal, relaxed in r²SCAN+rVV10, in our DFT code (2 atoms): 23 s on 8 vCPUs (AMD EPYC).", "the guest's own crystal, relaxed in PBEsol, in our DFT code (2 atoms): 16 s on 8 vCPUs (AMD EPYC)."]}